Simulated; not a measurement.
{"formula": "CsYP2O7", "space_group": "P2_1/c", "property": "surface energy and band edges", "of": {"face": "(0 1 0)", "termination": "O, with O at 0.43 Å beneath it as cut"}, "method": {"name": "r²SCAN on a slab, with HSE06 for the band edges that are marked so", "program": "dft", "known_error": "In our tests on ten faces, ionisation energies were on average 0.4 eV off in HSE06 and 0.8 in r²SCAN, and up to 1.1 and 1.7 too low (MgO), and seven faces' affinities 0.3 and 0.4 eV off on average, and up to 0.9 and 1.2; the surface energy is untested."}, "notes": ["The band edges are the crystal's own, and leave out the face's states in the gap.", "The cut isn't flat, but goes round some atoms.", "The cut breaks 11.8 Cs–O (3.09 to 3.63 Å) and 5.9 Y–O (2.24 to 2.27 Å) bonds per nm², for the two new faces together.", "The slab is bare and stoichiometric. A learned potential (PET-OMat) chose its cut and starting positions, from which r²SCAN relaxed it, with its middle held. A reconstruction may have been missed.", "The remaining notes are on the crystal's structure and ground state.", "The gap in r²SCAN is typically 20 to 30% too narrow, by our tests."], "caution": "Some of these results are doubtful; see the notes after them.", "structure": {"cell": {"a": 7.927, "b": 10.96, "c": 8.811, "beta": 104.36}, "sites": [["Cs", "4e", 0.1976, 0.1877, 0.0544], ["Y", "4e", 0.2364, 0.5989, 0.2532], ["P", "4e", 0.1305, 0.5977, 0.8214], ["P", "4e", 0.4264, 0.6309, 0.6833], ["O", "4e", 0.0042, 0.5042, 0.728], ["O", "4e", 0.084, 0.7262, 0.7587], ["O", "4e", 0.149, 0.5881, 0.9953], ["O", "4e", 0.319, 0.5633, 0.7938], ["O", "4e", 0.3275, 0.6057, 0.5159], ["O", "4e", 0.395, 0.0716, 0.7722], ["O", "4e", 0.4386, 0.7347, 0.2265]], "relaxed_in": "r²SCAN", "starting_structure": "a calculated one from the Materials Project", "slab": {"atoms": 88, "thickness_A": 21.9, "surface_cell": {"a": 7.93, "b": 8.81, "gamma": 104.4}}}, "values": {"surface_energy_J_per_m2": 0.84, "ionisation_energy_eV": 6.01, "electron_affinity_eV": 0.12, "ionisation_energy_hse06_eV": 6.85, "electron_affinity_hse06_eV": -0.09, "gap_at_face_eV": 4.55, "filled_surface_states_above_valence_top_eV": 0.63, "empty_surface_states_below_conduction_bottom_eV": 0.72, "tensile_surface_stress_averaged_over_directions_N_per_m": 0.3, "outer_atoms_move_out_from_slab_middle_A": {"O": 0.11}}, "ground_state": {"method": "r²SCAN", "program": "dft", "energy_above_hull_meV_per_atom": 0, "magnetic_order": "none"}, "notes_on_the_results": {"notes": ["Relaxing moves Cs atoms by up to 2.0 Å, so the values are of a face that has rearranged, and may no longer end as it was cut.", "The lowest of the face's empty states lies only 0.83 eV under the vacuum level, and so may reach well outside the face.", "Another cut of this face gives 0.87 J/m²."]}, "run_times": {"this_property": ["The learned potential PET-OMat, first guess at the structure, which DFT may not use (44 atoms): 13 s on 4 vCPUs (Intel Xeon).", "The learned potential PET-OMat, screening and relaxations of candidate slabs, 4 runs: from 3.4 min (at most 128 atoms, 1 face) to 20 min (at most 200 atoms, 8 faces) on 16 vCPUs (AMD EPYC), summing to 40 min.", "r²SCAN relaxation in a fixed cell, 8 runs (cell with vacuum): from 43 s (44 atoms, 6 k-points, 8 steps) to 6.8 min (132 atoms, 6 k-points, 10 steps) on 16 vCPUs, summing to 14 min.", "r²SCAN single point, 14 runs: from 8 s (44 atoms, 18 k-points) to 2.0 min (132 atoms, 6 k-points, cell with vacuum) on 16 vCPUs, summing to 8.1 min.", "r²SCAN single point (44 atoms, 4 k-points, cell with vacuum): 35 s on 4 vCPUs (Intel Xeon).", "r²SCAN single point with band energies, 4 runs (cell with vacuum): from 1.8 min (88 atoms, 9 k-points, bands at 20 k-points) to 5.1 min (132 atoms, 6 k-points, bands at 17 k-points) on 16 vCPUs (Intel Xeon), summing to 13 min.", "r²SCAN single point with band energies, 2 runs (44 atoms, bands at 1 k-point): 28 s (8 k-points) and 30 s (12 k-points) on 4 vCPUs (Intel Xeon).", "HSE06 single point (44 atoms, 8 k-points): 37 s on 32 vCPUs (Intel Xeon).", "HSE06 single point, 4 runs (cell with vacuum): from 27 s (44 atoms, 4 k-points) to 3.5 min (88 atoms, 4 k-points) on 16 vCPUs, summing to 7.2 min.", "Together these used 22 vCPU-hours.", "These runs were for 4 cuts of its faces together."]}}